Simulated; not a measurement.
{"formula": "Y3Ni11Ge4", "space_group": "P6_3/mmc", "property": "orbital make-up of the electronic states", "method": {"name": "r²SCAN, with Löwdin's projections of the states", "program": "our DFT code", "known_error": "In our tests on 61 crystals, our DFT code and VASP agreed within 0.05 eV on a centre and 1 point on a share nine times in ten, but another choice of orbitals often changes a share by 10 to 60% of itself, and typically moves a centre by 0.1 eV, or by 0.3 for an early metal's d and 0.7 for a metal's p."}, "notes": ["Our DFT code projects the states on free atoms' orbitals, made orthogonal by Löwdin's method, and our own script averages over energy, so counts and shares are approximate.", "A shell's centre is the mean energy of the middle 80% of its filled states, over all its element's atoms, and its marks are the means around their 10% and 90% points. Its count includes its share of the bonds, so a formally empty shell has one too.", "Energies are from the Fermi level, and states are counted down to −12 eV, or −17 for Y 4d, Ge 4s and Ge 4p. A shell may have gaps between its marks, so its centre is a mean and needn't be a level. Weight in a distant band can pull a mark far out, and the centre too.", "Densities of states are of both spins, and are converged to about 5%, except beside narrow peaks and in dips. Those at the Fermi level are averaged over about 0.1 eV, so beside a steep edge they take in its tail.", "The rest of the states lies in shells that aren't named, such as most elements' outer s, or in no orbital, as between the atoms. Most metals' empty p shells aren't projected on, so their neighbours' counts and shares take in part of that weight.", "The d shell of Y is wide enough to take in part of the neighbours' states, so its weight in the filled states and at the Fermi level can be too high."], "structure": {"cell": {"a": 8.265, "c": 8.504}, "sites": [["Y", "6h", 0.1951, 0.3902, 0.25], ["Ni", "4f", "1/3", "2/3", 0.5074], ["Ni", "6h", 0.5655, 0.131, 0.25], ["Ni", "12k", 0.1594, 0.3188, 0.5962], ["Ge", "2b", 0, 0, 0.25], ["Ge", "6g", 0.5, 0, 0]], "relaxed_in": "r²SCAN", "starting_structure": "a calculated one from the Materials Cloud three-dimensional crystals database, as copied in the data set Massive Atomic Diversity"}, "values": {"filled_shells": {"Y 4d": {"electrons_per_atom": 2.4, "centre_eV": -2.73, "lower_mark_eV": -7.2, "upper_mark_eV": -0.5}, "Ni 3d": {"electrons_per_atom": 8.9, "centre_eV": -1.89, "lower_mark_eV": -3.6, "upper_mark_eV": -0.7}, "Ge 4s": {"electrons_per_atom": 1.4, "centre_eV": -9.54, "lower_mark_eV": -10.8, "upper_mark_eV": -4.9}, "Ge 4p": {"electrons_per_atom": 3.1, "centre_eV": -3.88, "lower_mark_eV": -5.9, "upper_mark_eV": -1.2}}, "states_at_the_fermi_level_per_eV_per_atom": 0.83, "mean_states_per_eV_per_atom_in_ranges_from_the_fermi_level": {"−1.5 to 0 eV": 1.58, "−0.3 to 0 eV": 0.85, "0 to 0.3 eV": 0.69, "0 to 1.5 eV": 0.49}, "shares_at_the_fermi_level_percent": {"Ni 3d": 64, "Ge 4p": 13, "Y 4d": 12, "Ge 4s": 1, "the rest": 10}, "states_at_the_fermi_level_per_eV_per_atom_of_its_element": {"Y 4d": 0.59, "Ni 3d": 0.87, "Ge 4s": 0.047, "Ge 4p": 0.47}}, "ground_state": {"method": "r²SCAN", "program": "our DFT code", "energy_above_hull_meV_per_atom": 123, "magnetic_order": "none"}, "notes_on_the_results": {"notes": ["Within 1.5 eV of the Fermi level the density of states, per eV and atom and averaged over about 0.1 eV, is highest (2.64) at −1.15 eV. It stays above half of that from −2.83 to −0.63 eV, which reaches beyond those 1.5 eV. Within 1.5 eV of the Fermi level it is lowest (0.27) at the upper end of that range."]}, "run_times": {"this_property": ["Our DFT code, r²SCAN single point with density of states (36 atoms, 100 k-points, 648-point k-mesh for the density of states): 2.6 min on 16 vCPUs (Intel Xeon)."]}}